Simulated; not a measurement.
{"formula": "Na2CeAg2S4", "space_group": "C2/m", "property": "orbital make-up of the electronic states", "method": {"name": "r²SCAN, with Löwdin's projections of the states", "program": "our DFT code", "known_error": "In our tests on 61 crystals, our DFT code and VASP agreed within 0.05 eV on a centre and 1 point on a share nine times in ten, but another choice of orbitals often changes a share by 10 to 60% of itself, and typically moves a centre by 0.1 eV, or by 0.3 for an early metal's d and 0.7 for a metal's p."}, "notes": ["Our DFT code projects the states on free atoms' orbitals, made orthogonal by Löwdin's method, and our own script averages over energy, so counts and shares are approximate.", "A shell's centre is the mean energy of the middle 80% of its filled states, over all its element's atoms, and its marks are the means around their 10% and 90% points. Its count includes its share of the bonds, so a formally empty shell has one too.", "Energies are from the valence-band top, and states are counted down to −12 eV, or −17 for Ce 5d and S 3p. A shell may have gaps between its marks, so its centre is a mean and needn't be a level. Weight in a distant band can pull a mark far out, and the centre too.", "The shares of the highest filled and the lowest empty state are means over any states that are degenerate with them. Those within 0.3 eV can differ, since a flatter band nearby can outweigh that state.", "The rest of the states lies in shells that aren't named, such as most elements' outer s, or in no orbital, as between the atoms. Most metals' empty p shells aren't projected on, so their neighbours' counts and shares take in part of that weight.", "The d shell of Ce is wide enough to take in part of the neighbours' states, so its weight in the filled states can be too high.", "These states are calculated without spin–orbit coupling, which would split Ce 4f.", "The remaining notes are on the crystal's structure and ground state.", "r²SCAN leaves the 4f electron of trivalent Ce at the Fermi level, which can make an insulator a metal. A partly filled 4f shell has several states in r²SCAN, and a calculation can end in one that is up to 0.1 eV per atom above the lowest.", "r²SCAN puts Cu's and Ag's filled d levels too high, so such a compound's gap is typically 0.6 to 1.1 eV too narrow, and can close."], "caution": "The crystal's structure or ground state is in some doubt; see the notes after the results.", "values": {"filled_shells": {"Ag 4d": {"electrons_per_atom": 9.8, "centre_eV": -3.6, "lower_mark_eV": -4.6, "upper_mark_eV": -1.4}, "Ce 5d": {"electrons_per_atom": 2.2, "centre_eV": null, "lower_mark_eV": null, "upper_mark_eV": -1.3}, "Ce 4f": {"electrons_per_atom": 1.0, "centre_eV": -1.04, "lower_mark_eV": -2.4, "upper_mark_eV": -0.5}, "S 3p": {"electrons_per_atom": 4.8, "centre_eV": -2.21, "lower_mark_eV": -4.3, "upper_mark_eV": -0.6}}, "shares_within_0.3_eV_of_the_valence_band_top_percent": {"S 3p": 69, "Ag 4d": 22, "Ce 4f": 6, "Ce 5d": 2, "the rest": 2}, "shares_within_0.3_eV_of_the_conduction_band_bottom_percent": {"Ce 4f": 97, "S 3p": 2, "Ce 5d": 1, "the rest": 1}, "shares_of_the_highest_filled_state_percent": {"S 3p": 68, "Ag 4d": 20, "Ce 4f": 12, "the rest": 1}, "shares_of_the_lowest_empty_state_percent": {"Ce 4f": 99, "the rest": 1}}, "structure": {"cell": {"a": 14.973, "b": 4.053, "c": 7.541, "beta": 118.14}, "sites": [["Na", "4i", 0.1514, 0, 0.5466], ["Ag", "4i", 0.3253, 0, 0.0398], ["Ce", "2a", 0, 0, 0], ["S", "4i", 0.2088, 0, 0.2112], ["S", "4i", 0.4879, 0, 0.7404]], "relaxed_in": "r²SCAN", "starting_structure": "a calculated one from the Alexandria database"}, "ground_state": {"method": "r²SCAN", "program": "our DFT code", "energy_above_hull_meV_per_atom": 31, "magnetic_order": "none"}, "notes_on_the_results": {"notes": ["Part of Ce 5d lies far down, among the s bands, which pull its lower mark down to −12.1 eV, and can pull its centre too, which comes out at −3.74 eV, so neither is given as a value.", "The remaining notes are on the crystal's structure and ground state.", "Its Ce comes out tetravalent, with no moment, which is doubtful in a compound without N, O, F or Cl: in our tests Ce was trivalent in all 30 such compounds that had a gap and a measured structure, though most of their formulas ask for that. So the real crystal, if it exists, may have moments on Ce, and then a narrower gap or none, whatever the method's usual error."]}, "run_times": {"this_property": ["Our DFT code, r²SCAN single point with density of states (9 atoms, 320 k-points, 1,764-point k-mesh for the density of states): 50 s on 16 vCPUs (Intel Xeon)."]}}